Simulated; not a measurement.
{"formula": "KNaTe", "space_group": "Pnma", "property": "band gap under pressure", "method": {"name": "r²SCAN+rVV10, from cells of slightly less and more volume with the shape and atoms relaxed, at 0 K", "program": "dft", "known_error": "In our tests of r²SCAN on nine mostly stiff crystals without moments, the gap's dE/d ln V was on average 1.0 eV from the measured one and its dE/dP 7 meV per GPa, though a soft crystal's error per GPa can be many times that."}, "notes": ["The slopes leave out spin–orbit coupling, which can change them.", "The remaining notes are on the crystal's structure and ground state.", "The gap in r²SCAN+rVV10 is typically 20 to 30% too narrow, by our tests.", "With spin–orbit coupling a gap in r²SCAN+rVV10 is usually too narrow, so it needn't be nearer the real one than the gap without."], "values": {"gap_slope_with_pressure_meV_per_GPa": 166, "gap_slope_with_log_volume_eV": -3.31, "least_direct_gap_slope_with_log_volume_eV": -3.31, "hydrostatic_bulk_modulus_GPa": 19.9}, "structure": {"cell": {"a": 8.497, "b": 5.112, "c": 9.17}, "sites": [["K", "4c", 0.0104, 0.25, 0.1895], ["Na", "4c", 0.1479, 0.25, 0.5753], ["Te", "4c", 0.2773, 0.25, 0.8959]], "relaxed_in": "r²SCAN+rVV10", "starting_structure": "a measured one from the Crystallography Open Database"}, "ground_state": {"method": "r²SCAN+rVV10", "program": "dft", "energy_above_hull_meV_per_atom": 0, "band_gap_eV": 2.66, "band_gap_with_spin_orbit_eV": 2.46, "magnetic_order": "none"}, "notes_on_the_results": {"notes": ["With 2% less and more volume (steps of 0.02 in ln V), and the shape and atoms relaxed, the pressure changes by +0.42 and −0.38 GPa, which is a bulk modulus of 19.9 GPa. Each 1% of volume changes a by 0.39%, b by 0.18% and c by 0.42%.", "The r²SCAN+rVV10 gap changes by +67 meV when squeezed and by −65 meV when stretched, so dE/d ln V is −3.31 eV and dE/dP is 166.4 meV per GPa.", "The gap stays direct, so the least direct gap has nearly the same slope.", "The remaining notes are on the crystal's structure and ground state.", "An estimate puts this formula's other structure higher. It rests on a stored DFT result in the DFT code's r²SCAN, shifted by a fit to the scale of the DFT code's r²SCAN+rVV10. Only the shift depends on a structure that a learned potential relaxed."]}, "run_times": {"this_property": ["r²SCAN+rVV10 relaxation in a fixed cell, 6 runs (12 atoms, 90 k-points): from 8 s (2 steps) to 17 s (3 steps) on 16 vCPUs (AMD EPYC), summing to 71 s.", "r²SCAN+rVV10 single point with band energies, 3 runs (12 atoms, 24 k-points, bands at 46 k-points): 7 to 8 s each on 16 vCPUs (AMD EPYC), summing to 23 s.", "Together these used 25 vCPU-minutes."]}}